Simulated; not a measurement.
{"formula": "La3Pt7Si4", "space_group": "C2/m", "property": "Bader charges", "method": {"name": "r²SCAN, with Bader's analysis of the density", "program": "our DFT code", "known_error": "In our tests on over 100 crystals, our DFT code's and VASP's mean charges of an element differed by 0.01 e in the median, and by about 0.3 e at most, in perchlorates, where our DFT code's match a calculation with all the electrons."}, "notes": ["Sites are numbered by element in the order of the structure's list, and are given only where an element's atoms differ by 0.05 e or more.", "A Bader charge is not an oxidation state: in a salt it's usually smaller, and in an alloy it also counts how the atoms share the space.", "Our own script averages the atoms' charges, and gives any maximum of the density on a bond between two like atoms of a non-metal or metalloid to those atoms.", "Electrons between the atoms, as in an electride, count as an atom's unless the density has a maximum there.", "The values leave out spin–orbit coupling."], "structure": {"cell": {"a": 15.967, "b": 4.138, "c": 9.776, "beta": 126.71}, "sites": [["La", "2a", 0, 0, 0], ["La", "4i", 0.3311, 0, 0.3335], ["Pt", "2c", 0, 0, 0.5], ["Pt", "4i", 0.1707, 0, 0.4138], ["Pt", "4i", 0.3025, 0, 0.9528], ["Pt", "4i", 0.4926, 0, 0.7455], ["Si", "4i", 0.109, 0, 0.8256], ["Si", "4i", 0.3301, 0, 0.7187]], "relaxed_in": "r²SCAN", "starting_structure": "a calculated one from the Alexandria database"}, "values": {"mean_charges_e": {"La": 1.62, "Pt": -1.03, "Si": 0.58}, "charges_of_unlike_sites_e": {"Pt1": -0.97, "Pt2": -1.11, "Pt3": -1.01, "Pt4": -0.99, "Si1": 0.47, "Si2": 0.69}, "mean_basin_volumes_Å3": {"La": 18.9, "Pt": 21.6, "Si": 12.8}}, "ground_state": {"method": "r²SCAN", "program": "our DFT code", "energy_above_hull_meV_per_atom": 126, "magnetic_order": "none"}, "run_times": {"this_property": ["Our DFT code, r²SCAN single point with Bader charges (14 atoms, 375 k-points): 42 s on 16 vCPUs (Intel Xeon)."]}}